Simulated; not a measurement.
{"formula": "KNa2CuO2", "space_group": "I4mm", "property": "large polarons", "method": {"name": "r²SCAN, by Fröhlich's model and Feynman's solution of it, from the band masses, the Born charges and the vibrations at Γ", "program": "dft", "known_error": "In our tests on six simple semiconductors and halides, the electrons' coupling lay within 20% of the value that follows from measurements in five (listed by Devreese, arXiv:cond-mat/0004497) and was half of it in CuCl (whose measured phonon we took from memory), and holes, edges of d or f bands and compounds of Pb, Bi or Po weren't tested."}, "notes": ["Masses are in electron masses, at the polar phonons' energy from each band edge, and α is the Fröhlich coupling. The model leaves out short-range forces, which can trap a carrier whatever its α.", "Here k is in the reciprocal vectors of the cell that is given.", "The remaining notes are on the crystal's structure and ground state.", "A real form can lie above another if it is made at high pressure or temperature. DFT can also misrank two forms, as r²SCAN puts rutile above anatase, and hcp Co above bcc.", "r²SCAN binds monovalent Cu in oxides too weakly against divalent Cu and the metal, by about 0.1 eV for each Cu atom in our test against measurement. So it makes Cu₂O unstable against CuO and Cu, though the real one is stable.", "r²SCAN puts Cu's and Ag's filled d levels too high, so such a compound's gap is typically 0.8 to 1.5 eV too narrow, and can close."], "caution": "Some of these results are doubtful; see the notes after them.", "values": {"electron_frohlich_coupling": 3.68, "electron_polaron_binding_meV": 125, "electron_polaron_mass_m_e": 1.9, "hole_frohlich_coupling": 8.42, "hole_polaron_binding_meV": null, "hole_polaron_mass_m_e": null, "mean_longitudinal_polar_phonon_meV": 32}, "structure": {"cell": {"a": 4.355, "c": 10.601}, "sites": [["K", "2a", 0, 0, 0], ["Na", "4b", 0, 0.5, 0.2035], ["Cu", "2a", 0, 0, 0.4288], ["O", "2a", 0, 0, 0.2606], ["O", "2a", 0, 0, 0.5978]], "relaxed_in": "r²SCAN", "starting_structure": "a calculated one from the Materials Project"}, "ground_state": {"method": "r²SCAN", "program": "dft", "energy_above_hull_meV_per_atom": 7, "magnetic_order": "none"}, "notes_on_the_results": {"notes": ["ε∞ is 3.15 and ε₀ is 8.18, and 1/ε∞ − 1/ε₀, as a mean over directions, is 0.194. The longitudinal polar modes that screen most lie between 17 and 83 meV. One mean stands for them only roughly.", "Electrons, at Γ: the conductivity mass is 0.77, and α uses ⟨√m⟩² = 0.80. Summed over the polar modes, α is 3.68, and with a mean phonon of 32 meV the length √(ħ/2mω) is 12.2 Å. The polaron is bound by 125 meV, and its mass is 1.9.", "Holes, at the zone-boundary point k = (0, 0, 1): the conductivity mass is 3.7, and α uses ⟨√m⟩² = 4.2, over 2 bands. Summed over the polar modes, α is 8.42, and with a mean phonon of 32 meV the length √(ħ/2mω) is 5.3 Å. The polaron is bound by 332 meV, and its mass is 590. With the band's anisotropy, the coupling is taken to add to the polaron's mass as α = 10.70 would in a round band. The bands' mixing, which is left out, would make the polaron heavier. By direction and band, the masses run from about 1.9 to 40 or more, so one mass stands for them only roughly. The polaron's binding and mass count as no value, since so strongly coupled a carrier may well trap itself and hop, which a large polaron's model doesn't describe.", "The stiffness against its softest strain is too small, or too uncertain, to tell whether the structure is mechanically stable.", "The remaining notes are on the crystal's structure and ground state.", "The crystal lies 7 meV per atom above another structure of this formula, one from Alexandria in space group Pnnm."]}, "run_times": {"this_property": ["r²SCAN DFPT Γ-point phonons, permittivity and Born charges with their ground state (6 atoms, 147 k-points, further k-points of its own for the field's response): 41 s on 4 vCPUs (Intel Xeon).", "r²SCAN single point with band energies, 2 runs (6 atoms, 128 k-points, bands at 49 k-points): 7 to 8 s each on 4 vCPUs (Intel Xeon).", "Together these used 3.7 vCPU-minutes."]}}